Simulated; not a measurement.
{"title": "W dissolved in orthorhombic MoN", "series": ["Guests in orthorhombic MoN, between the sites", "Guests in orthorhombic MoN, on the Mo site", "W in conducting nitrides, between the sites", "W in conducting nitrides, on a metal's site"], "method": "Plane-wave PAW DFT in our DFT code, in a neutral periodic cell of the ideal crystal, of fixed size, at 0 K, with no zero-point energy or spin–orbit coupling. The learned potential PET-OMat-S 1.0 proposed starting structures, and gives none of the values. r²SCAN relaxed them with quicker settings: a 2×2×2 k-mesh, a smearing of 0.2 eV, coarser grids, larger cores for a host's late metals, and plane waves that fade out around 390 eV. r²SCAN's energies are single points at those structures, on a 7×7×6 mesh (interpolated from a coarser one) with that cutoff at 510 eV and a search for lower electronic and magnetic states, and are extrapolated from a smearing of 0.1 eV to none. PBEsol, RPBE and optB86b-vdW gave single points on the coarse mesh, with spin only where r²SCAN has moments and with those structures stretched to each one's own lattice, and take r²SCAN's correction for the mesh. As a second code, VASP repeated r²SCAN's single points on the coarse mesh, at 600 eV and with its own PAW datasets, and takes the same correction. It's left out where its run seems to have lost the guest's moment, or didn't converge.", "definitions": "A solution energy is that of putting one guest atom in the crystal, and is positive where that costs energy. The guest comes from body-centred cubic W. A removed host atom goes to a reservoir at either of two limits. Each is where the host meets that pure element (body-centred cubic Mo; N₂ gas) or, if that comes first, where the other element's vacancies cost nothing. Each method has its own limits, which are named as in r²SCAN. These are outer bounds, which ignore antisites, the host's other compounds and any that the guest would form. A relaxation volume is by how much the defect would swell the crystal at a fixed shape (which the bulk modulus also assumes), from the cell's pressure. The strain energy is roughly what that swelling would take off the solution energy, and hasn't been taken off. A route's highest saddle includes the making of any vacancy, and so is its activation energy in equilibrium, along its easiest direction. Routes and sites that aren't listed aren't compared, and may be lower.", "known_errors": "These solution energies haven't been checked against measurements. Interstitials' barriers in compounds haven't been checked against measurements. In compounds, activation energies were on average 51% off the measured ones, and 9 of 10 were too high. That misses our mark for the values. In tests, a final mesh 1.6 times as dense moved 9 solution energies by 0.03 eV on average (0.9% of their size, and 0.06 eV at most). Cells of twice the size moved 15 solution energies by 0.05 eV on average (1.4% of their size, and 0.19 eV at most). VASP in our DFT code's place moved 9 solution energies by 0.01 eV on average (0.3% of their size, and 0.03 eV at most).", "doubts": ["Some of these results are doubtful; see the notes after them."], "host": {"name": "orthorhombic MoN", "structure": "MnP type, a distortion of the NiAs stacking, as a model of the hexagonal δ phase, which is unstable at 0 K in r²SCAN", "space_group": "Pnma (62)", "r²SCAN lattice constants, Å": [5.619, 2.854, 5.016], "r²SCAN bulk modulus, GPa": 355, "supercell": "96 sites, at least 10.24 Å from their images", "formation energy, eV per atom": {"r²SCAN": -0.51, "PBEsol": -0.61, "RPBE": -0.22, "optB86b-vdW": -0.59, "r²SCAN in VASP": -0.52}, "r²SCAN mean Bader charges, e": {"Mo": 1.48, "N": -1.48}, "r²SCAN chemical potentials, in eV from the pure elements'": {"Mo-rich": {"Mo": 0.0, "N": -1.03}, "N-rich": {"Mo": -1.03, "N": 0.0}}}, "sites": {"on the Mo site": {"solution energy, eV": {"against pure Mo": {"r²SCAN": 0.38, "PBEsol": 0.37, "RPBE": 0.37, "optB86b-vdW": 0.36, "r²SCAN in VASP": 0.4}, "Mo-rich": {"r²SCAN": 0.38, "PBEsol": 0.37, "RPBE": 0.37, "optB86b-vdW": 0.36, "r²SCAN in VASP": 0.4}, "N-rich": {"r²SCAN": -0.64, "PBEsol": -0.7, "RPBE": -0.07, "optB86b-vdW": -0.71, "r²SCAN in VASP": -0.63}}, "agreement": "r²SCAN, PBEsol, RPBE and optB86b-vdW put its value against pure Mo from 0.36 to 0.38 eV, a spread of 5% of r²SCAN's value.", "in r²SCAN": {"guest's nearest atoms' distances, Å": {"N": [2.13, 2.15, 2.16, 2.17, 2.17, 2.18], "Mo": [2.6, 2.65]}, "guest's Bader charge, e": 1.75, "guest's Bader volume, Å³": 10.7, "guest's moment, μB": 0.0, "relaxation volume, Å³": 0.4, "those distances in the perfect crystal, Å": {"N": [2.15, 2.18, 2.18, 2.18, 2.18, 2.22], "Mo": [2.65, 2.65]}, "guest's distance from the site, Å": 0.04, "largest move of a host atom, Å": 0.07, "strain energy of the fixed cell, eV": 0.0, "atoms around the guest (x y z from it, Å)": "N 1.29 1.37 -1.01; N -1.52 1.35 0.70; N 1.53 -0.03 1.51; N -1.46 -1.44 0.69; N -1.29 -0.04 -1.75; N 1.31 -1.45 -0.95; Mo 0.01 1.33 2.24; Mo 0.02 -1.43 2.23; Mo -0.02 2.78 0.01; Mo 2.81 0.00 -0.29; Mo -2.83 -0.09 -0.27; Mo -0.02 -2.95 0.01; Mo 0.02 -1.40 -2.78; Mo 0.01 1.34 -2.81; N -1.30 -0.03 3.25"}}, "added, as an interstitial": {"solution energy, eV": {"r²SCAN": 8.81, "PBEsol": 8.85, "RPBE": 8.21, "optB86b-vdW": 8.61, "r²SCAN in VASP": 8.84}, "agreement": "r²SCAN, PBEsol, RPBE and optB86b-vdW put it from 8.21 to 8.85 eV, a spread of 7% of r²SCAN's value.", "in r²SCAN": {"form": "The guest is on a site of Mo, 0.04 Å from its centre. An atom of Mo (2.7 Å from the guest) lies off the sites, 1.91 Å from an atom of N.", "guest's nearest atoms' distances, Å": {"N": [2.11, 2.12, 2.13, 2.14, 2.25, 2.28], "Mo": [2.67]}, "guest's Bader charge, e": 1.7, "guest's Bader volume, Å³": 11.0, "guest's moment, μB": 0.0, "relaxation volume, Å³": 23.7, "atoms around the guest (x y z from it, Å)": "N -1.44 -0.05 -1.54; N -1.23 -1.43 0.97; N -1.31 1.37 0.96; N 1.47 -1.51 -0.38; N 1.54 1.51 -0.64; N 1.35 0.01 1.84; Mo 1.91 -0.22 -1.86; Mo -2.78 -0.08 0.23; Mo -0.02 1.55 -2.32; Mo 0.02 2.82 0.05; Mo 2.91 0.02 0.47; Mo -0.05 -1.66 -2.44; Mo 0.01 -2.98 0.06; Mo 0.01 1.36 2.75; Mo 0.00 -1.40 2.79", "strain energy of the fixed cell, eV": 0.65}}}, "compared": {"Mo-rich": {"lowest of these sites": {"r²SCAN": "Mo site", "PBEsol": "Mo site", "RPBE": "Mo site", "optB86b-vdW": "Mo site", "r²SCAN in VASP": "Mo site"}, "each route's highest saddle over the guest on its lowest site, eV": {"as an interstitial": {"r²SCAN": 10.85, "PBEsol": 11.04, "RPBE": 10.22, "optB86b-vdW": 10.7, "r²SCAN in VASP": 10.88}, "by Mo vacancies": {"r²SCAN": 3.59, "PBEsol": 4.05, "RPBE": 3.11, "optB86b-vdW": 3.9, "r²SCAN in VASP": 3.59}}, "lowest of these routes": {"r²SCAN": "by Mo vacancies", "PBEsol": "by Mo vacancies", "RPBE": "by Mo vacancies", "optB86b-vdW": "by Mo vacancies", "r²SCAN in VASP": "by Mo vacancies"}}, "N-rich": {"lowest of these sites": {"r²SCAN": "Mo site", "PBEsol": "Mo site", "RPBE": "Mo site", "optB86b-vdW": "Mo site", "r²SCAN in VASP": "Mo site"}, "each route's highest saddle over the guest on its lowest site, or in a pair with a vacancy where that lies lower, eV": {"as an interstitial": {"r²SCAN": 11.99, "PBEsol": 12.28, "RPBE": 10.7, "optB86b-vdW": 11.93, "r²SCAN in VASP": 12.03}, "by Mo vacancies": {"r²SCAN": 2.68, "PBEsol": 3.14, "RPBE": 2.72, "optB86b-vdW": 2.98, "r²SCAN in VASP": 2.68}}, "such a pair's depth under the lowest site, with its vacancy paid for and with no clusters, eV": {"on Mo sites": {"r²SCAN": 0.11, "PBEsol": 0.16, "RPBE": 0.05, "optB86b-vdW": 0.15, "r²SCAN in VASP": 0.12}}, "lowest of these routes": {"r²SCAN": "by Mo vacancies", "PBEsol": "by Mo vacancies", "RPBE": "by Mo vacancies", "optB86b-vdW": "by Mo vacancies", "r²SCAN in VASP": "by Mo vacancies"}}}, "notes_on_the_results": {"doubts": ["With the quicker settings the perfect supercell distorts by itself, and gains 0.07 eV. Its defects may distort it differently, so their energies are uncertain by about that much.", "The route as an interstitial has doubts, which its own record lists.", "The route by Mo vacancies has doubts, which its own record lists."]}, "run_times": ["r²SCAN relaxation of the perfect supercell, in our DFT code (96 atoms): 48 s on 16 vCPUs (AMD EPYC).", "r²SCAN single points at the full cutoff, on the fine mesh with a search for lower electronic states, and on the coarse mesh, in our DFT code, 9 runs (96 to 97 atoms): 607 to 1,519 s each on 16 vCPUs (AMD EPYC, Intel Xeon).", "single points in PBEsol, RPBE, optB86b-vdW, in our DFT code, 3 runs (96 to 97 atoms): 63 to 684 s each on 8 vCPUs (AMD EPYC, Intel Xeon).", "relaxations of a reference crystal or molecule in each functional, in our DFT code, 8 runs (1 to 8 atoms): 6 to 66 s each on 8 vCPUs (AMD EPYC).", "a search for single sites' forms with the learned potential PET-OMat-S 1.0, which only proposes structures (96 atoms): 91 s on 4 vCPUs (AMD EPYC).", "r²SCAN relaxations of one site, in our DFT code (96 atoms): 225 s on 8 vCPUs (AMD EPYC).", "a search for forms and paths with the learned potential PET-OMat-S 1.0, which only proposes structures (97 atoms): 2,118 s on 8 vCPUs (Intel Xeon).", "a stretch of the search for the lowest path, which is many r²SCAN relaxations and elastic bands, in our DFT code, 6 runs (97 atoms): 1,816 to 3,165 s each on 16 vCPUs (AMD EPYC).", "single points in HSE06, in our DFT code (97 atoms): 35 s on one H100."]}